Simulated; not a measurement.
{"formula": "Ba5Mg4In", "space_group": "P4/mmm", "property": "Bader charges", "method": {"name": "r²SCAN, with Bader's analysis of the density", "program": "our DFT code", "known_error": "In our tests on over 100 crystals, our DFT code's and VASP's mean charges of an element differed by 0.01 e in the median, and by about 0.3 e at most, in perchlorates, where our DFT code's match a calculation with all the electrons."}, "notes": ["Sites are numbered by element in the order of the structure's list, and are given only where an element's atoms differ by 0.05 e or more.", "A Bader charge is not an oxidation state: in a salt it's usually smaller, and in an alloy it also counts how the atoms share the space.", "Our own script averages the atoms' charges, and gives any maximum of the density on a bond between two like atoms of a non-metal or metalloid to those atoms.", "Electrons between the atoms, as in an electride, count as an atom's unless the density has a maximum there."], "structure": {"cell": {"a": 4.342, "c": 21.883}, "sites": [["Ba", "1a", 0, 0, 0], ["Ba", "2g", 0, 0, 0.203], ["Ba", "2g", 0, 0, 0.4072], ["Mg", "2h", 0.5, 0.5, 0.1006], ["Mg", "2h", 0.5, 0.5, 0.3037], ["In", "1d", 0.5, 0.5, 0.5]], "relaxed_in": "r²SCAN", "starting_structure": "a calculated one from the Alexandria database"}, "values": {"mean_charges_e": {"Ba": 0.95, "Mg": -0.86, "In": -1.32}, "charges_of_unlike_sites_e": {"Ba1": 0.9, "Ba2": 0.91, "Ba3": 1.02, "Mg1": -0.9, "Mg2": -0.82}, "mean_basin_volumes_Å3": {"Ba": 35.5, "Mg": 46.6, "In": 48.9}}, "ground_state": {"method": "r²SCAN", "program": "our DFT code", "energy_above_hull_meV_per_atom": 49, "magnetic_order": "none"}, "run_times": {"this_property": ["Our DFT code, r²SCAN single point with Bader charges (10 atoms, 256 k-points): 19 s on 4 vCPUs (AMD EPYC)."]}}